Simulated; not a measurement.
{"formula": "Ba2LaBiO6", "space_group": "C2/m", "property": "refractive index and optical absorption", "method": {"name": "r²SCAN by independent particles, moved to HSE06's gap, without excitons, local fields, phonons or spin–orbit coupling", "program": "dft", "known_error": "In our tests on 54 crystals with direct gaps over 1.2 eV, it missed the refractive index measured below the gap by 3% on average, while Abbe numbers were about a quarter too high, and absorption near the edge was often only half the measured."}, "notes": ["If p, d or f levels of Bi form a band edge, spin–orbit coupling mixes them, which can brighten a weak or forbidden transition, though not one that parity forbids. r²SCAN misplaces the f levels of La, so the transitions from or to them are unreliable.", "The onsets share the error of HSE06's gap. In our tests on 150 semiconductors to which it gave 1 to 4 eV, HSE06 missed the measured gap by 0.3 eV on average, and was up to about 1 eV too narrow in ionic ones.", "Coordinates of k are in the reciprocal axes of the conventional cell.", "The remaining notes are on the crystal's structure and ground state.", "The gap in r²SCAN is typically 20 to 30% too narrow, by our tests."], "structure": {"cell": {"a": 10.717, "b": 6.204, "c": 6.27, "beta": 125.12}, "sites": [["Ba", "4i", 0.2475, 0, 0.7392], ["La", "2a", 0, 0, 0], ["Bi", "2d", 0, 0.5, 0.5], ["O", "4i", 0.2659, 0, 0.189], ["O", "8j", 0.0427, 0.2614, 0.3097]], "relaxed_in": "r²SCAN", "starting_structure": "a calculated one from the Materials Project"}, "values": {"refractive_index_at_long_wavelengths": 2.04, "electronic_permittivity": 4.14, "refractive_index_at_589_nm": 2.09, "refractive_index_at_589_nm_by_polarisation": {"along b": 2.08, "at 24° from a": 2.09, "at 11° from c": 2.11}, "birefringence_at_long_wavelengths": 0.024, "birefringence_at_589_nm": 0.026, "abbe_number": 24, "onset_of_direct_absorption_at_1_per_μm_eV": 4.01, "onset_above_band_gap_eV": 0.51, "onset_of_direct_absorption_at_10_per_μm_eV": 4.31, "direct_absorption_at_589_nm_per_μm": 0, "efficiency_of_an_ideal_solar_cell_0.5_μm_thick_by_direct_absorption_percent": 0.0}, "ground_state": {"method": "r²SCAN", "program": "dft", "energy_above_hull_meV_per_atom": 0, "magnetic_order": "none"}, "notes_on_the_results": {"notes": ["Every transition is moved up by 1.00 eV, which makes the least direct gap 3.72 eV, as in HSE06. The band gap in HSE06 is 3.50 eV, and without phonons nothing is absorbed between the two.", "The transition across r²SCAN's least direct gap, at the zone-boundary point k = (1, 0, 0), is forbidden or nearly so: its Kane energy 2|p|²/m is under 0.01 eV. The first transition at that point whose mean Kane energy is 1 eV or more lies 0.69 eV higher.", "The polarisations' onsets lie close together: their spread, from where one reaches 1 per μm to where all do, is 0.03 eV.", "Up to 11 eV, the mean ε₂, smoothed, has peaks of 4.1 at 4.8 eV and 8.2 at 7.9 eV."]}, "run_times": {"this_property": ["HSE06 single point with band energies (10 atoms, 60 k-points, bands at 6 k-points): 50 s on 16 vCPUs (AMD EPYC).", "r²SCAN single point with independent-particle optics, 2 runs (10 atoms, 105 k-points): 10 s (1 k-point for the optics, 40 empty bands) and 2.5 min (57 empty bands) on 4 vCPUs (AMD EPYC).", "Together these used 24 vCPU-minutes."]}}